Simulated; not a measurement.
{"formula": "Eu2SiO3Cl2", "space_group": "I4/m", "property": "magnetic ordering temperature, exchange couplings and magnons", "method": {"name": "r²SCAN+U (U = 5.4 eV on Eu) linear response, with a classical Monte Carlo", "program": "The DFT code and UppASD 6.0.2", "known_error": "It gave 0.5 to 2.9 times the measured one, and came within a quarter for none."}, "notes": ["These values belong to the calculated collinear order, which may well not be the real one, and another order would have others.", "The spins are turned slightly, with all the electrons free to relax, and the energy is mapped on E = −Σ J e·e over pairs of unit vectors, so a positive J favours parallel spins.", "The model leaves out anisotropy, which can hold a collinear order against a small gain.", "The Curie–Weiss temperature is much rougher than an ordering temperature, and can have the wrong sign where couplings compete.", "A coupling's neighbours are the number of such pairs that an atom of its first site has, on average.", "With the same couplings, quantum spins S would have mean-field and Curie–Weiss temperatures (S + 1)/S times as large as these classical ones.", "The model leaves out the spins' dipolar energy, which matters where they order at a few kelvin.", "With a U the couplings and magnons may still be too strong. Classical spins order too low, which can hide that in the temperature.", "The remaining notes are on the crystal's structure and ground state.", "r²SCAN can make the volume of a compound of divalent Eu 5% too small.", "r²SCAN puts europium's filled 4f states too high, so the real gap may be much wider than r²SCAN's.", "r²SCAN can choose the wrong magnetic order, or give one to a crystal that really has none."], "caution": "Some of these results are doubtful; see the notes after them.", "values": {"curie_temperature_K": null, "mean_field_temperature_K": null, "curie_weiss_temperature_K": 3.7, "model_keeps_the_order": false, "magnon_bandwidth_meV": null, "mean_spins_with_what_they_induce_μB": {"Eu": 7.0}, "chief_couplings": [{"pair": "Eu–Eu", "distance_Å": 3.77, "neighbours": 1, "J_meV": 0.51}, {"pair": "Eu–Eu", "distance_Å": 4.16, "neighbours": 4, "J_meV": 0.0}, {"pair": "Eu–Eu", "distance_Å": 4.32, "neighbours": 1, "J_meV": 0.32}, {"pair": "Eu–Eu", "distance_Å": 5.17, "neighbours": 1, "J_meV": 0.08}, {"pair": "Eu–Eu", "distance_Å": 5.87, "neighbours": 2, "J_meV": -0.12}, {"pair": "Eu–Eu", "distance_Å": 5.99, "neighbours": 2, "J_meV": 0.06}, {"pair": "Eu–Eu", "distance_Å": 6.3, "neighbours": 2, "J_meV": 0.05}, {"pair": "Eu–Eu", "distance_Å": 6.3, "neighbours": 2, "J_meV": 0.0}]}, "structure": {"cell": {"a": 11.147, "c": 9.49}, "sites": [["Eu", "16i", 0.082, 0.2503, 0.2274], ["Si", "8h", 0.3171, 0.4042, 0], ["O", "8h", 0.3357, 0.5512, 0], ["O", "16i", 0.1282, 0.7542, 0.353], ["Cl", "4d", 0, 0.5, 0.25], ["Cl", "4e", 0, 0, 0.204], ["Cl", "8h", 0.1012, 0.7491, 0]], "relaxed_in": "r²SCAN", "starting_structure": "a measured one from the Crystallography Open Database"}, "ground_state": {"method": "r²SCAN", "program": "dft", "energy_above_hull_meV_per_atom": 0, "magnetic_order": "ferromagnetic"}, "notes_on_the_results": {"notes": ["Europium's couplings are weak, so they can be sensitive to the PAW data, to the U, and to the orbitals on which that acts, which here are orthogonalised pseudo-atomic ones.", "In this calculation it is an insulator.", "All of one atom's couplings add up to: Eu +0.97 meV. The model fades them out between 7 and 14 Å, and each sum is of the faded ones, though the chief couplings are given whole.", "Cooled in UppASD, the model ends in a spiral or canted state, 0.11 meV per spin below this order. That gain is 18.4% of the cooled state's energy. In that state the Eu–Eu pairs at 5.87 Å that are parallel in this order have a mean cosine of −1.00, and the Eu–Eu pairs at 5.99 Å that are parallel in this order have a mean cosine of 0.00.", "In a classical Monte Carlo (UppASD) the cooled state orders at 2.4 K, against 4.6 K in mean field. Since that state isn't the collinear order that was calculated, neither of its temperatures is given as a value. Couplings from small turns may not hold so far from the calculated order, so they suggest only that turning some spins would lower it.", "The response is on a k-mesh of 32 points, with a smearing of 0.05 eV."]}, "run_times": {"this_property": ["r²SCAN+U single point (32 atoms, 3×3×3 k-mesh, spin-polarised, light settings): 14 s on 16 vCPUs (AMD EPYC).", "r²SCAN+U single point with exchange couplings (32 atoms, 32 k-points, spin-polarised): 11 min on 16 vCPUs (Intel Xeon).", "UppASD, classical Heisenberg Monte Carlo temperature scan with the model's ground state (8 spins and 580 couplings per cell, supercells of some thousands of spins): 2.0 min on 2 vCPUs (AMD EPYC).", "Together these used 3.2 vCPU-hours."]}}